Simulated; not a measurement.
{"formula": "La6RuZn2", "space_group": "Amm2", "property": "relaxed structure and formation energy", "method": {"name": "r²SCAN", "program": "dft", "known_error": "On alloys and other crystals with few anions or none in our tests, it missed measured formation enthalpies by 0.05 eV per atom and volumes by 1.5% on average. Its competing phases and elements may have used any of our builds. Put on one zero, their energies agreed within 0.13 meV per atom in nine of ten, but about one magnetic run in fifty ended in another state."}, "notes": ["A learned potential took the relaxation's first steps, and DFT finished it. No distortion of lower symmetry was looked for, except any that an order of spins or orbitals brings, so the crystal may be unstable against one.", "The hull is built from a list of measured and predicted phases of these elements, in the same method. Most of those were relaxed by a learned potential and then loosely by DFT, which in a few left the potential's cell as it was.", "In our tests the cohesive energies of 22 transition metals missed by 0.4 eV per atom on average, and a compound carries its elements' errors in proportion.", "The states at the Fermi level are averaged over about 0.1 eV.", "A label such as La1 counts that element's sites, in the structure's order.", "The formation energy is relative to double hcp La, hcp Ru and hcp Zn.", "Our list of phases has no other structure of this formula, so none was compared."], "structure": {"cell": {"a": 3.967, "b": 15.358, "c": 8.608}, "sites": [["La", "2a", 0, 0, 0], ["La", "2b", 0.5, 0, 0.3459], ["La", "4d", 0, 0.2016, 0.3702], ["La", "4e", 0.5, 0.1223, 0.6942], ["Ru", "2a", 0, 0, 0.6336], ["Zn", "4e", 0.5, 0.1652, 0.0758]], "relaxed_in": "r²SCAN", "before_relaxation": {"source": "a calculated one from the Alexandria database", "space_group": "Amm2", "cell": {"a": 3.934, "b": 15.512, "c": 8.629}, "sites": [["La", "2a", 0, 0, 0], ["La", "2b", 0.5, 0, 0.3527], ["La", "4d", 0, 0.2004, 0.3746], ["La", "4e", 0.5, 0.1238, 0.7017], ["Ru", "2a", 0, 0, 0.6327], ["Zn", "4e", 0.5, 0.1655, 0.0796]]}}, "values": {"formation_energy_eV_per_atom": -0.228, "energy_above_hull_meV_per_atom": 54, "cohesive_energy_eV_per_atom": 3.88, "band_gap_eV": 0.0, "states_at_fermi_level_per_eV_per_atom": 1.02, "unenhanced_sommerfeld_coefficient_mJ_per_K2_per_mol_of_atoms": 2.4, "density_g_per_cm3": 6.75, "volume_Å3_per_atom": 29.14, "magnetic_order": "none", "dimensions_of_bonding": 3, "is_polar": true, "nearest_neighbours_Å": {"La–Ru": 2.78, "La–Zn": 3.27}, "neighbours": {"La1": "1 Ru at 3.15 Å, 4 Zn at 3.29 Å and 8 La (2 at 3.58, 4 at 3.79 and 2 at 3.97 Å)", "La2": "2 Ru at 3.17 Å, 2 Zn at 3.44 Å and 10 La at 3.54 to 3.97 Å", "La3": "4 Zn (2 at 3.27 and 2 at 3.35 Å), 8 La (2 at 3.63, 4 at 3.68 and 2 at 3.97 Å) and 1 Ru at 3.84 Å", "La4": "2 Ru at 2.78 Å (91° apart), 2 Zn at 3.35 and 3.42 Å and 10 La at 3.54 to 3.97 Å", "Ru": "9 La (4 at 2.78, 3 at 3.15 to 3.17 and 2 at 3.84 Å)", "Zn": "9 La at 3.27 to 3.44 Å"}, "shortest_distances_of_other_pairs_Å": {"Ru–Ru": 3.97, "Zn–Zn": 3.97}, "lowest_mixture_of_other_formulas": [{"formula": "La4Ru", "space_group": "I4_1/amd", "share_of_atoms": 0.556, "formation_energy_eV_per_atom": -0.244, "structure_is_from": "Alexandria"}, {"formula": "LaZn", "space_group": "Pm-3m", "share_of_atoms": 0.444, "formation_energy_eV_per_atom": -0.329, "structure_is_from": "the Materials Project"}], "energy_above_that_mixture_meV_per_atom": 54}, "notes_on_the_results": {"notes": ["No lower state came from starting with parallel or opposed spins."]}, "run_times": {"relaxation_and_ground_state": ["The learned potential PET-MAD, first guess at the structure, which DFT may not use (9 atoms): 13 s on 4 vCPUs (AMD EPYC).", "r²SCAN single point, 18 runs (9 atoms): from 18 s (128 k-points, light settings) to 1.7 min (128 k-points, spin-polarised, light settings) on 4 vCPUs, summing to 17 min.", "r²SCAN single point, 4 runs (spin-polarised, light settings): from 31 s (9 atoms, 128 k-points) to 72 s (18 atoms, 72 k-points) on 16 vCPUs (AMD EPYC), summing to 3.1 min.", "r²SCAN relaxation (9 atoms, 168 k-points, 7 steps): 28 s on 16 vCPUs (AMD EPYC).", "r²SCAN single point with band energies (9 atoms, 192 k-points, bands at 164 k-points): 17 s on 16 vCPUs (AMD EPYC).", "Together these used 2.2 vCPU-hours."]}}